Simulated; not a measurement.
{"material": "amorphous SiO₂/largely crystalline HfO₂ with an oxide layer of 75% Sn and 25% Lu", "family": "dipole layers between amorphous silica and largely crystalline hafnia", "design": {"dopant": "Lu", "codopant": "Sn", "share": 75}, "added_cations_1e14_per_cm2": {"Lu": 1.81, "Sn": 5.44}, "method": "Learned potentials made this structure. NEP89 quenched the two films, and PET-MAD relaxed them, and then, with every mass set to 25 u, melted the middle of the stack at 5000 K, held it at 3200 K for 4.5 ps, cooled it to 1400 K in 9 ps and then to 100 K, and relaxed it. r²SCAN at 500 eV (PAW, Γ point, dipole correction) then relaxed it for up to 12 steps, towards 0.12 eV/Å. Atoms tagged 0 stayed where the potentials put them, and those tagged 2 moved as one body. The undoped stacks' and crystalline oxides' values were calculated beforehand in the DFT code, with the same PAW files. A threshold shift is the vacuum step of a blank, which is the same stack with a layer of HfO₂, less this stack's.", "check_against_measurements": "This method missed its check: for six elements, differences between mean shifts were 0.32 V off, where 0.25 was allowed and predicting no change gives 0.44. That supports a large change's direction, and not its size. The other quantities are unchecked. No measured shift was compared for Lu. No measured shift was compared for Sn.", "limits": "There is no silicon channel, gate metal or fixed charge, and the layer was put at the interface by hand. The potentials have no explicit long-range electrostatics. PET-MAD's energies favour large dipoles more than r²SCAN's do, so it probably exaggerates differences between layers. The slab's free faces can set its gap. The melt's height is fixed by an assumed volume for each oxide, which the added thickness mostly repeats.", "note": "This is one small glass. Its step scatters from glass to glass by 0.6 to 1.2 V, depending on the layer, so only the mean of many is a prediction. A state's shares are as the DFT code divides it among the atoms, and another division would give other shares.", "zero_of_the_shifts": "The blank only adds HfO₂ to HfO₂, which should shift nothing, yet its vacuum step lies 0.26 ± 0.05 V from that of the stack with no layer, for an unknown cause. So the zero of these shifts is unsure by about that much, and those from the blank were mostly more negative than the measured ones. This layer's mean shift is negative from the blank and positive from the stack with no layer, so the calculation doesn't show which way it moves a threshold.", "threshold_shift_of_all_cells_V": {"mean": -0.09, "standard_error": 0.071, "cells": 122, "mean_from_the_stack_with_no_layer": 0.162}, "r2SCAN": {"vacuum_step_hafnia_less_silica_eV": -1.807, "slab_gap_eV": 2.775, "highest_filled_state_shares": {"O": 0.9, "Si": 0.03, "Hf": 0.0, "Sn": 0.0, "Lu": 0.07}, "lowest_empty_state_shares": {"O": 0.59, "Si": 0.02, "Hf": 0.03, "Sn": 0.35, "Lu": 0.01}, "threshold_shift_V": 0.438, "largest_force_left_eV_per_angstrom": 0.091, "dopants": {"Lu": {"effective_coordination_number": 3.92, "oxygen_bond_angstrom": 2.136, "share_of_its_oxygens_on_Si": 0.89, "share_of_its_oxygens_on_Hf": 0.0}, "Sn": {"effective_coordination_number": 4.62, "oxygen_bond_angstrom": 2.008, "share_of_its_oxygens_on_Si": 0.45, "share_of_its_oxygens_on_Hf": 0.35}}, "Si_O_Si_bridges": 41, "oxygens_on_one_Si": 15, "O_O_bonds": 0}, "structure_from_the_learned_potentials": {"cell_angstrom": [10.5, 10.5, 29.0], "elements": "O O Si O O O O Si Si O O Si O O O Si O O Si Si Si O O Si O O O Si O O Si Si O O O O O Si Si O O O Si Si O O Si O O Si O O O O O O O O O Si O Si Si O O O O Si Si O O Si Hf O O O Hf Hf O O O Hf O Hf O Hf Hf O O Hf Hf O O O O Hf O O O O Hf Hf O Hf Hf O O O O O O O O O Hf Hf Hf Hf O O O O O Hf O O Hf O O O O Hf O O O Hf Hf O O O Hf O O O O O Sn Lu Lu O O Sn O Sn O O O O O Sn Sn O O O Sn O O", "tags": "10001011101011000110110111110011001110110101000100010101111001010000100011221212111121222222212221121212211211221112122212211111111212221122122111111111111111111111111", "positions_angstrom": [[9.679, 3.048, 10.014], [0.514, 7.755, 7.843], [7.578, 5.099, 5.881], [5.448, 2.96, 7.236], [9.926, 1.079, 11.284], [6.96, 9.418, 5.664], [1.877, 3.406, 14.344], [9.401, 2.707, 11.62], [2.615, 0.57, 9.27], [1.35, 4.02, 5.297], [0.354, 0.663, 17.887], [0.034, 3.964, 6.281], [1.284, 1.479, 9.342], [5.131, 9.695, 9.886], [3.249, 5.728, 5.527], [6.077, 6.374, 8.135], [7.47, 6.648, 5.308], [10.01, 6.196, 9.725], [10.223, 1.538, 9.692], [3.808, 7.034, 6.291], [6.343, 2.573, 11.552], [7.88, 2.532, 12.047], [5.039, 7.69, 5.462], [2.247, 1.981, 14.95], [1.312, 6.326, 11.744], [6.19, 1.716, 10.177], [4.076, 7.07, 14.361], [5.092, 4.976, 10.461], [6.71, 7.757, 7.568], [0.316, 5.029, 7.473], [6.409, 0.192, 9.592], [4.028, 9.436, 11.035], [4.504, 6.445, 7.665], [2.979, 3.756, 7.368], [5.707, 0.224, 18.295], [2.964, 0.145, 10.801], [9.334, 6.252, 12.325], [4.164, 3.02, 8.192], [10.278, 6.901, 11.169], [5.283, 2.05, 12.606], [4.05, 3.232, 5.044], [2.038, 6.19, 9.247], [5.555, 2.891, 5.629], [0.164, 0.156, 16.296], [9.461, 0.794, 8.475], [3.743, 1.508, 8.601], [9.966, 0.881, 6.946], [10.232, 8.468, 11.152], [0.534, 10.145, 6.633], [2.902, 4.169, 5.777], [2.411, 9.718, 8.373], [5.984, 6.116, 9.715], [6.595, 4.036, 5.117], [6.089, 4.176, 11.405], [0.008, 2.388, 6.669], [9.154, 0.44, 15.862], [7.45, 5.275, 16.704], [3.212, 8.056, 10.81], [4.705, 9.422, 12.54], [0.559, 6.25, 8.484], [9.084, 4.483, 5.716], [8.52, 7.098, 13.522], [1.488, 8.949, 7.287], [4.426, 3.921, 9.467], [8.576, 0.774, 6.136], [6.12, 1.372, 5.454], [6.996, 5.216, 7.417], [7.029, 0.372, 6.39], [2.616, 6.566, 10.724], [2.605, 8.134, 6.401], [6.599, 0.377, 8.015], [6.583, 7.89, 5.944], [1.768, 2.11, 18.534], [2.931, 8.963, 20.288], [6.47, 5.442, 23.947], [1.55, 0.194, 22.141], [4.268, 3.7, 19.894], [2.662, 8.941, 22.423], [8.078, 3.529, 18.524], [9.327, 3.692, 21.943], [5.966, 1.512, 15.644], [1.51, 5.411, 18.324], [7.647, 7.125, 18.674], [9.616, 3.7, 19.829], [4.027, 1.944, 23.912], [1.648, 9.086, 18.338], [0.075, 0.191, 23.529], [4.08, 0.195, 21.947], [9.276, 1.944, 23.903], [2.664, 1.944, 22.432], [7.911, 5.441, 22.42], [9.274, 5.447, 23.899], [6.471, 8.937, 23.948], [5.381, 8.713, 19.709], [1.218, 1.942, 23.956], [5.326, 0.188, 23.532], [4.078, 3.691, 21.948], [2.519, 7.303, 18.386], [0.107, 8.929, 19.584], [6.797, 3.69, 22.141], [4.101, 7.082, 19.741], [5.325, 7.189, 23.526], [10.223, 3.561, 12.632], [5.325, 3.69, 23.533], [7.913, 1.941, 22.425], [8.194, 5.352, 20.274], [2.858, 5.454, 20.264], [1.548, 3.692, 22.142], [2.943, 3.847, 18.39], [5.46, 1.933, 20.184], [9.325, 7.191, 21.936], [6.798, 0.19, 22.138], [3.434, 1.122, 14.301], [7.283, 7.769, 12.388], [6.909, 1.859, 18.805], [0.073, 3.692, 23.531], [7.031, 9.098, 18.56], [2.661, 5.444, 22.426], [1.217, 5.444, 23.95], [9.329, 0.196, 21.941], [5.401, 5.387, 20.037], [4.076, 7.189, 21.942], [6.47, 1.938, 23.952], [4.291, 0.095, 19.821], [8.231, 1.869, 20.367], [0.196, 5.501, 19.993], [9.615, 0.268, 19.836], [2.94, 1.968, 20.236], [2.048, 5.679, 16.345], [2.823, 2.209, 16.528], [0.807, 9.175, 16.504], [0.072, 7.191, 23.523], [9.107, 8.63, 13.905], [1.544, 7.192, 22.131], [4.028, 8.94, 23.898], [7.911, 8.941, 22.418], [6.842, 5.229, 18.547], [8.209, 0.285, 18.406], [6.795, 7.191, 22.13], [1.219, 8.939, 23.948], [9.39, 7.08, 19.781], [9.277, 8.942, 23.893], [4.026, 5.444, 23.903], [8.189, 9.024, 20.27], [0.968, 1.042, 15.224], [4.95, 6.455, 17.793], [5.314, 0.605, 13.906], [8.726, 9.75, 11.903], [0.706, 4.979, 13.677], [7.926, 8.57, 16.7], [9.665, 6.238, 14.686], [5.706, 7.853, 13.63], [5.815, 9.352, 15.0], [4.726, 2.836, 16.308], [0.418, 3.661, 18.178], [7.659, 10.012, 10.25], [5.553, 3.391, 18.086], [3.833, 5.635, 11.248], [7.32, 0.194, 13.397], [3.953, 6.097, 16.08], [7.856, 9.764, 15.073], [10.152, 6.647, 17.831], [0.279, 1.937, 20.048], [4.761, 4.482, 15.347], [8.708, 6.69, 16.38], [2.865, 0.2, 18.374], [7.273, 6.847, 14.61]]}, "structure_after_r2SCAN": {"cell_angstrom": [10.5, 10.5, 29.0], "elements": "O O Si O O O O Si Si O O Si O O O Si O O Si Si Si O O Si O O O Si O O Si Si O O O O O Si Si O O O Si Si O O Si O O Si O O O O O O O O O Si O Si Si O O O O Si Si O O Si Hf O O O Hf Hf O O O Hf O Hf O Hf Hf O O Hf Hf O O O O Hf O O O O Hf Hf O Hf Hf O O O O O O O O O Hf Hf Hf Hf O O O O O Hf O O Hf O O O O Hf O O O Hf Hf O O O Hf O O O O O Sn Lu Lu O O Sn O Sn O O O O O Sn Sn O O O Sn O O", "tags": "10001011101011000110110111110011001110110101000100010101111001010000100011221212111121222222212221121212211211221112122212211111111212221122122111111111111111111111111", "positions_angstrom": [[9.68, 3.002, 10.051], [0.514, 7.755, 7.843], [7.578, 5.099, 5.881], [5.448, 2.96, 7.236], [9.908, 1.011, 11.296], [6.96, 9.418, 5.664], [1.838, 3.047, 14.445], [9.424, 2.643, 11.651], [2.636, 0.554, 9.285], [1.35, 4.02, 5.297], [0.373, 0.271, 17.923], [0.034, 3.964, 6.281], [1.29, 1.437, 9.398], [5.179, 9.634, 9.892], [3.249, 5.728, 5.527], [6.077, 6.374, 8.135], [7.47, 6.648, 5.308], [10.024, 6.159, 9.73], [10.224, 1.497, 9.71], [3.808, 7.034, 6.291], [6.372, 2.509, 11.606], [7.909, 2.524, 12.114], [5.039, 7.69, 5.462], [2.266, 1.616, 14.997], [1.338, 6.236, 11.749], [6.235, 1.643, 10.236], [4.089, 6.843, 14.416], [5.113, 4.935, 10.472], [6.71, 7.757, 7.568], [0.316, 5.029, 7.473], [6.453, 0.139, 9.596], [4.06, 9.368, 11.025], [4.504, 6.445, 7.665], [2.979, 3.756, 7.368], [5.698, -0.159, 18.323], [3.024, 0.103, 10.801], [9.325, 6.114, 12.305], [4.164, 3.02, 8.192], [10.306, 6.79, 11.203], [5.36, 1.937, 12.686], [4.05, 3.232, 5.044], [2.043, 6.168, 9.242], [5.555, 2.891, 5.629], [0.185, -0.231, 16.332], [9.461, 0.794, 8.475], [3.743, 1.508, 8.601], [9.966, 0.881, 6.946], [10.265, 8.361, 11.224], [0.534, 10.145, 6.633], [2.902, 4.169, 5.777], [2.411, 9.718, 8.373], [5.999, 6.072, 9.715], [6.595, 4.036, 5.117], [6.056, 4.102, 11.448], [0.008, 2.388, 6.669], [9.182, 0.134, 15.937], [7.474, 4.938, 16.702], [3.205, 8.015, 10.794], [4.737, 9.278, 12.535], [0.559, 6.25, 8.484], [9.084, 4.483, 5.716], [8.519, 6.9, 13.518], [1.488, 8.949, 7.287], [4.428, 3.895, 9.482], [8.576, 0.774, 6.136], [6.12, 1.372, 5.454], [6.996, 5.216, 7.417], [7.029, 0.372, 6.39], [2.624, 6.518, 10.72], [2.605, 8.134, 6.401], [6.599, 0.377, 8.015], [6.583, 7.89, 5.944], [1.771, 1.726, 18.567], [2.929, 8.565, 20.307], [6.474, 5.045, 23.972], [1.555, -0.203, 22.166], [4.266, 3.336, 19.917], [2.666, 8.544, 22.448], [8.076, 3.153, 18.541], [9.332, 3.296, 21.967], [6.003, 1.262, 15.678], [1.487, 5.03, 18.323], [7.657, 6.758, 18.688], [9.614, 3.319, 19.849], [4.031, 1.547, 23.936], [1.643, 8.694, 18.368], [0.079, -0.206, 23.553], [4.085, -0.202, 21.972], [9.28, 1.547, 23.927], [2.669, 1.547, 22.457], [7.916, 5.044, 22.444], [9.278, 5.05, 23.923], [6.475, 8.54, 23.972], [5.383, 8.335, 19.755], [1.222, 1.545, 23.98], [5.33, -0.209, 23.557], [4.082, 3.294, 21.973], [2.521, 6.914, 18.392], [0.113, 8.545, 19.623], [6.801, 3.292, 22.165], [4.101, 6.71, 19.765], [5.329, 6.792, 23.55], [10.315, 3.455, 12.647], [5.33, 3.293, 23.558], [7.917, 1.544, 22.45], [8.198, 4.972, 20.287], [2.864, 5.078, 20.287], [1.552, 3.295, 22.166], [2.933, 3.48, 18.412], [5.461, 1.565, 20.192], [9.329, 6.794, 21.961], [6.802, -0.207, 22.162], [3.486, 0.854, 14.293], [7.279, 7.636, 12.412], [6.902, 1.484, 18.813], [0.077, 3.295, 23.555], [7.023, 8.722, 18.59], [2.666, 5.047, 22.45], [1.221, 5.047, 23.974], [9.333, -0.201, 21.965], [5.406, 5.017, 20.03], [4.08, 6.792, 21.966], [6.474, 1.541, 23.976], [4.292, -0.29, 19.843], [8.224, 1.488, 20.383], [0.202, 5.127, 19.998], [9.609, -0.112, 19.866], [2.941, 1.59, 20.259], [2.042, 5.336, 16.314], [2.854, 1.824, 16.574], [0.776, 8.768, 16.546], [0.077, 6.794, 23.547], [9.117, 8.411, 13.946], [1.548, 6.795, 22.155], [4.032, 8.543, 23.922], [7.916, 8.544, 22.442], [6.861, 4.86, 18.548], [8.205, -0.097, 18.439], [6.8, 6.794, 22.155], [1.223, 8.542, 23.972], [9.39, 6.709, 19.8], [9.281, 8.545, 23.918], [4.03, 5.047, 23.928], [8.188, 8.636, 20.295], [1.04, 0.606, 15.262], [4.969, 6.15, 17.793], [5.381, 0.407, 13.894], [8.741, 9.625, 11.921], [0.813, 4.752, 13.832], [7.903, 8.251, 16.71], [9.671, 6.0, 14.692], [5.69, 7.637, 13.619], [5.839, 9.126, 14.982], [4.72, 2.543, 16.326], [0.412, 3.277, 18.2], [7.71, 9.943, 10.238], [5.546, 3.049, 18.105], [3.861, 5.614, 11.26], [7.392, 0.044, 13.457], [3.951, 5.809, 16.097], [7.863, 9.514, 15.107], [10.131, 6.27, 17.838], [0.277, 1.555, 20.074], [4.728, 4.185, 15.357], [8.686, 6.386, 16.373], [2.861, -0.196, 18.413], [7.266, 6.585, 14.582]]}, "run_times": ["melt and quench of 2 cells with the learned potential PET-MAD, 64 runs (167 atoms): 2,305 to 6,877 s each on 4 vCPUs (AMD EPYC, Intel Xeon).", "r²SCAN relaxation, 128 runs (167 atoms): 154 to 1,148 s each on 16 vCPUs (AMD EPYC, Intel Xeon).", "HSE06 single point, 4 runs (167 atoms): 559 to 958 s each on 16 vCPUs (AMD EPYC, Intel Xeon)."]}